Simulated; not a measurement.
{"formula": "BaSiF6", "space_group": "R-3m", "property": "Seebeck coefficient against doping and temperature", "of": {"carriers": "holes"}, "method": {"name": "Boltzmann equation at a constant relaxation time, on HSE06's bands with spin–orbit coupling, as our own script fitted them to its levels and r²SCAN's", "program": "The DFT code and BoltzTraP2 26.3.1"}, "notes": ["BoltzTraP2 interpolated the bands from 94 k-points that symmetry leaves distinct, and misses further points near the edges by about 1 meV.", "Each mass is that of one parabolic band with as many holes and the same conductivity or Seebeck coefficient.", "The values without an axis are for grains of all orientations side by side.", "While one sign of carrier conducts, the coefficient depends on how the relaxation time changes with energy, and not on its length. The second set of values has scattering in proportion to the density of states, which in doped crystals missed measurements by more, nearly always falling short, and sometimes had the wrong sign.", "Doping only moves the Fermi level in the static crystal's bands, which is crude at 10²¹ per cm³. Phonon drag and polarons are left out, and whether the crystal can be so doped or so heated isn't calculated.", "The remaining notes are on the crystal's structure and ground state.", "The gap of a halide in r²SCAN is typically 25 to 35% too narrow, by our tests."], "caution": "Some of these results are doubtful; see the notes after them.", "values": {"net_doping_per_cm3": [1e+18, 1e+19, 1e+20, 1e+21], "seebeck_coefficient_microvolt_per_K": {"300 K": [658, 460, 265, 99], "600 K": [745, 546, 349, 162], "900 K": [791, 592, 395, 201]}, "seebeck_coefficient_with_scattering_by_density_of_states_microvolt_per_K": {"300 K": [603, 406, 215, 60], "600 K": [689, 491, 294, 110], "900 K": [737, 539, 341, 149]}, "seebeck_coefficient_by_axis_microvolt_per_K": {"a": {"300 K": [657, 459, 265, 99], "600 K": [744, 545, 348, 161], "900 K": [788, 590, 392, 198]}, "c": {"300 K": [658, 460, 266, 101], "600 K": [751, 552, 356, 171], "900 K": [805, 607, 409, 218]}}, "conductivity_over_relaxation_time_1e18_per_ohm_m_s": {"300 K": [0.0083, 0.083, 0.83, 7.6], "600 K": [0.0073, 0.073, 0.72, 6.7], "900 K": [0.0059, 0.059, 0.59, 5.4]}, "conductivity_over_relaxation_time_by_axis_1e18_per_ohm_m_s": {"a": {"300 K": [0.011, 0.11, 1.1, 9.8], "600 K": [0.0093, 0.093, 0.92, 8.5], "900 K": [0.0075, 0.075, 0.75, 6.9]}, "c": {"300 K": [0.0036, 0.036, 0.36, 3.3], "600 K": [0.0032, 0.032, 0.32, 3.0], "900 K": [0.0027, 0.027, 0.27, 2.6]}}, "fermi_level_below_the_valence_band_top_eV": {"300 K": [-0.13, -0.07, -0.01, 0.09], "600 K": [-0.32, -0.21, -0.08, 0.06], "900 K": [-0.54, -0.36, -0.18, 0.01]}, "conductivity_mass_in_electron_masses": {"300 K": [3.4, 3.4, 3.4, 3.7], "600 K": [3.9, 3.9, 3.9, 4.2], "900 K": [4.8, 4.8, 4.8, 5.2]}, "seebeck_mass_in_electron_masses": {"300 K": [3.6, 3.6, 3.6, 3.6], "600 K": [3.5, 3.5, 3.5, 3.4], "900 K": [3.3, 3.3, 3.3, 3.2]}, "highest_power_factor_over_relaxation_time_1e10_W_per_m_K2_s": {"300 K": 8.1, "600 K": 18, "900 K": 22}, "doping_at_that_power_factor_per_cm3": {"300 K": 5e+20, "600 K": 1e+21, "900 K": 1e+21}, "seebeck_coefficient_at_that_power_factor_microvolt_per_K": {"300 K": 140, "600 K": 165, "900 K": 201}, "gap_of_these_bands_eV": 10.17}, "structure": {"cell": {"a": 7.199, "c": 6.981}, "sites": [["Ba", "3a", 0, 0, 0], ["Si", "3b", 0, 0, 0.5], ["F", "18h", 0.1099, 0.8901, 0.643]], "relaxed_in": "r²SCAN", "starting_structure": "a measured one from the Crystallography Open Database"}, "ground_state": {"method": "r²SCAN", "program": "dft", "energy_above_hull_meV_per_atom": 0, "magnetic_order": "none"}, "notes_on_the_results": {"notes": ["The bands are r²SCAN's, corrected by a fit to HSE06's own levels at 60 k-points. Near the edges the fit misses a point that is left out of it by about 1 meV, on average.", "The bands have a gap of 10.17 eV, against a gap of 8.79 eV in r²SCAN with spin–orbit coupling.", "Within 0.3 eV of their top, the valence bands have maxima at Γ (one valley).", "The highest power factor is sought among the dopings of 10¹⁷ to 10²¹ per cm³ that give the coefficient the carriers' own sign, and leave the Fermi level within 0.5 eV of the gap. At 900 K it is still rising at one of those limits."], "on_the_method": {"known_error": "In our only tests with gaps over 1 eV in r²SCAN, on three oxides and TiCoSb, whose gaps reach 2.2 eV, it fell short of all 14 measured coefficients, typically by a third."}}, "run_times": {"this_property": ["r²SCAN+SOC single point with band energies, 2 runs (8 atoms, 100 k-points): 9 s (bands at 60 k-points) and 10 s (bands at 46 k-points) on 16 vCPUs (AMD EPYC).", "r²SCAN+SOC single point with band energies, 2 runs (8 atoms, 100 k-points, bands at 12 k-points): 13 s each on 4 vCPUs (AMD EPYC).", "Gaussian-process model of a hybrid's correction to the bands, 3 runs: 1 s each on 4 vCPUs (AMD EPYC), summing to 3 s.", "HSE06+SOC single point with band energies, 2 runs (8 atoms, 54 k-points, light settings): 48 s (bands at 28 k-points) and 50 s (bands at 20 k-points) on 16 vCPUs (AMD EPYC).", "BoltzTraP2, band interpolation and Boltzmann transport (8 atoms, 8 bands, 94 irreducible k-points): 4 s on 4 vCPUs (AMD EPYC).", "BoltzTraP2, band interpolation and search for valleys (8 atoms, 8 bands, 94 irreducible k-points): 2 s on 4 vCPUs (AMD EPYC).", "Together these used 34 vCPU-minutes."]}}